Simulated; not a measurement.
{"formula": "W3Ru3Ir2", "space_group": "Pmmm", "property": "optical response and colour of a metal", "method": {"name": "r²SCAN", "program": "dft", "known_error": "In our tests on 21 metals, its reflectance near 633 nm missed the measured one by 4 percentage points in the median, but by 19 to 28 in copper, TiN and AuAl₂, and in an earlier test by 38 in VN."}, "notes": ["The spectrum is that of independent particles, without local fields or spin–orbit coupling. The free electrons' damping isn't calculated, but taken as 0.1 eV. The transitions between bands are smeared by 0.1 eV, and their lifetimes, which would smooth peaks and dips, are left out.", "A reflectance is a flat surface's at normal incidence, and the colour is that of its mirror reflection in daylight. They and ε are means over polarisations. The film is free-standing and has that mean ε, and the sunlight is AM1.5G. The sphere is far smaller than the wavelength, and a value for a range is a mean over photon energy.", "The lowest plasmon is taken as the first energy at which ε₁ rises through zero with an ε₂ under 2, or under 5 if that zero is sharp."], "values": {"unscreened_plasma_energy_of_free_electrons_eV": 5.86, "least_unscreened_plasma_energy_over_polarisations_eV": 5.23, "polarisation_of_plasmon_and_onset": "along b", "lowest_plasmon_eV": null, "interband_onset_eV": null, "reflectance_percent": {"450 nm": 64, "550 nm": 63, "633 nm": 62, "650 nm": 62}, "permittivity_at_633_nm": {"ε1": 2.8, "ε2": 37}, "interband_ε2": {"0.5 eV": 110, "0.75 eV": 82, "1 eV": 61, "1.25 eV": 47, "1.5 eV": 37, "2 eV": 37, "3 eV": 26, "5 eV": 14}, "colour_CIELAB": {"L*": 84, "a*": -1, "b*": 0, "C*": 1}, "sunlight_absorbed_by_an_opaque_piece_percent": 32, "daylight_through_a_10_nm_film_percent": 11, "width_of_hyperbolic_range_eV": 0.0, "absorption_of_a_small_sphere_in_water_um2_per_um3": {"400 to 700 nm": 8.1, "700 to 1350 nm": 3.3}, "mean_interband_ε2_from_800_to_2500_nm": 63}, "structure": {"cell": {"a": 3.847, "b": 3.88, "c": 7.773}, "sites": [["W", "1a", 0, 0, 0], ["W", "2r", 0, 0.5, 0.2562], ["Ru", "1c", 0, 0, 0.5], ["Ru", "1f", 0.5, 0.5, 0], ["Ru", "1h", 0.5, 0.5, 0.5], ["Ir", "2s", 0.5, 0, 0.2533]], "relaxed_in": "r²SCAN", "starting_structure": "a calculated one from the Alexandria database"}, "ground_state": {"method": "r²SCAN", "program": "dft", "energy_above_hull_meV_per_atom": 81, "magnetic_order": "none"}, "notes_on_the_results": {"notes": ["The free electrons' plasma energy is 5.86 eV (6.0 along a, 6.3 along b and 5.2 along c). The plasmon is given for light polarised along b, where the crystal conducts best. That polarisation's ε₁ first rises through zero at 10.09 eV, but with an ε₂ of 2.6 that is too damped to count as a plasmon. With such a loss a zero counts only if its width is under a fifth of its energy, and this one's width is 3.00 eV. That polarisation has no plasmon up to 24 eV.", "For light polarised along b, the ε₂ of the transitions between bands is already over 1 at 0.3 eV, the lowest energy that is looked at, so no onset is given.", "At 633 nm, by axis, ε is 11 + 37i along a, −1.8 + 36i along b and −1.0 + 36i along c. Depending on the polarisation, it reflects 60% along a, 64% along b and 63% along c, a contrast of 4 points.", "The absorption of a small sphere of it in water has no strong, clear peak between 0.5 and 5 eV, but rises to 32 μm² per μm³ by 5 eV. The sphere's plasmon needs ε₁ near −3.5 and a small ε₂.", "From 1.38 eV to 2.57 eV, ε₁ is negative for one polarisation and positive for another. But to count as hyperbolic it has to be larger in size than ε₂ in both, and no such range is 0.05 eV wide. Within that stretch it comes nearest at 1.69 eV, where ε is 8.2 + 31i along a, −6.9 + 35i along b and −8.8 + 34i along c."]}, "run_times": {"this_property": ["r²SCAN single point with independent-particle optics (8 atoms, 512 k-points, 141 bands, k·p interpolation between the k-points): 4.9 min on 4 vCPUs (Intel Xeon)."]}}